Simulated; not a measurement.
{"formula": "Sc2IrSn", "space_group": "P4/mmm", "property": "relaxed structure and formation energy", "method": {"name": "r²SCAN", "program": "our DFT code", "known_error": "On alloys and other crystals with few anions or none in our tests, it missed measured formation enthalpies by 0.05 eV per atom and volumes by 1.5% on average. Its competing phases and elements may have used any of our builds. Put on one zero, their energies agreed within 0.13 meV per atom in nine of ten, but about one magnetic run in fifty ended in another state."}, "notes": ["A learned potential took the relaxation's first steps, and DFT finished it. No distortion of lower symmetry was looked for, except any that an order of spins or orbitals brings, so the crystal may be unstable against one.", "The values with spin–orbit coupling rest on a further run, with no atom moved. All the others leave it out. In our tests on six compounds, our DFT code and VASP differed by 0.01 eV per atom on average in the coupling's effect on the formation energy.", "The hull is built from a list of measured and predicted phases of these elements, in the same method. Most of those were relaxed by a learned potential and then loosely by DFT, which in a few left the potential's cell as it was.", "In our tests the cohesive energies of 22 transition metals missed by 0.4 eV per atom on average, and a compound carries its elements' errors in proportion.", "The states at the Fermi level are averaged over about 0.1 eV.", "The formation energy is relative to hcp Sc (ferromagnetic in r²SCAN, unlike the real metal; the moments lower that metal by about 40 meV per Sc atom), fcc Ir and grey Sn.", "Our list of phases has no other structure of this formula, so none was compared.", "r²SCAN puts grey tin, the reference for Sn, about 0.1 eV per atom too far below white tin, the metal (against the real difference in Mehl et al., arXiv:2010.07168). So a metal's formation energy can be about 0.1 eV too high for each Sn atom, as our fit to measured intermetallics also finds, with a wide scatter. That changes its energy above the hull only where elemental Sn is a competing phase."], "values": {"formation_energy_eV_per_atom": -0.837, "energy_above_hull_meV_per_atom": 72, "cohesive_energy_eV_per_atom": 5.45, "band_gap_eV": 0.0, "states_at_fermi_level_per_eV_per_atom": 0.55, "unenhanced_sommerfeld_coefficient_mJ_per_K2_per_mol_of_atoms": 1.31, "density_g_per_cm3": 8.46, "volume_Å3_per_atom": 19.68, "magnetic_order": "none", "formation_energy_with_spin_orbit_eV_per_atom": -0.827, "band_gap_with_spin_orbit_eV": 0.0, "states_at_fermi_level_with_spin_orbit_per_eV_per_atom": 0.57, "dimensions_of_bonding": 3, "is_polar": false, "nearest_neighbours_Å": {"Sc–Ir": 2.78, "Sn–Sn": 3.14}, "neighbours": {"Sc": "4 Ir at 2.78 Å, 5 Sc (4 at 3.14 and 1 at 3.36 Å) and 4 Sn at 3.21 Å", "Ir": "8 Sc at 2.78 Å and 4 Ir at 3.14 Å [distorted cuboctahedron]", "Sn": "4 Sn at 3.14 Å and 8 Sc at 3.21 Å [cuboctahedron]"}, "shortest_distances_of_other_pairs_Å": {"Ir–Sn": 4.0}, "lowest_mixture_of_other_formulas": [{"formula": "Sc6Sn5", "space_group": "Ibam", "share_of_atoms": 0.458, "formation_energy_eV_per_atom": -0.729, "structure_is_from": "the Materials Project"}, {"formula": "ScIr", "space_group": "Pm-3m", "share_of_atoms": 0.417, "formation_energy_eV_per_atom": -1.122, "structure_is_from": "the Materials Project"}, {"formula": "ScIrSn", "space_group": "P-62m", "share_of_atoms": 0.125, "formation_energy_eV_per_atom": -0.862, "structure_is_by_analogy": true}], "energy_above_that_mixture_meV_per_atom": 72}, "structure": {"cell": {"a": 3.137, "c": 7.997}, "sites": [["Sc", "2g", 0, 0, 0.2103], ["Ir", "1c", 0.5, 0.5, 0], ["Sn", "1d", 0.5, 0.5, 0.5]], "relaxed_in": "r²SCAN", "before_relaxation": {"source": "a calculated one from the Alexandria database", "space_group": "P4/mmm", "cell": {"a": 3.163, "c": 7.94}, "sites": [["Sc", "2g", 0, 0, 0.2125], ["Ir", "1c", 0.5, 0.5, 0], ["Sn", "1d", 0.5, 0.5, 0.5]]}}, "notes_on_the_results": {"notes": ["No lower state came from starting with parallel spins."]}, "run_times": {"relaxation_and_ground_state": ["The learned potential PET-MAD, first guess at the structure, which DFT may not use (4 atoms): 11 s on 4 vCPUs (Intel Xeon).", "Our DFT code, r²SCAN single point, 4 runs (4 atoms): from 6 s (100 k-points, spin-polarised) to 8 s (384 k-points, spin-polarised, light settings) on 4 vCPUs (AMD EPYC), summing to 28 s.", "Our DFT code, r²SCAN relaxation (4 atoms, 486 k-points, 6 steps): 11 s on 4 vCPUs (AMD EPYC).", "Our DFT code, r²SCAN relaxation (4 atoms, 2,700 k-points, 6 steps): 13 s on 16 vCPUs (AMD EPYC).", "Our DFT code, r²SCAN single point with band energies (4 atoms, 588 k-points, bands at 256 k-points): 10 s on 4 vCPUs (AMD EPYC).", "Our DFT code, r²SCAN single point with density of states (4 atoms, 2,000 k-points): 20 s on 4 vCPUs (AMD EPYC).", "Our DFT code, r²SCAN+SOC single point with density of states (4 atoms, 2,000 k-points): 23 s on 16 vCPUs (AMD EPYC).", "Together these used 15 vCPU-minutes."]}}